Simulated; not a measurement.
{"formula": "La2IrCu3Ga4", "space_group": "P-4m2", "property": "plasma frequency and Fermi velocity", "method": {"name": "r²SCAN", "program": "The DFT code and BoltzTraP2 26.3.1", "known_error": "In our tests on 28 metals, its plasma frequencies missed the measured ones by 13% in the median and were mostly too high, most of all in the magnets Fe and FeSn, at 1.7 and 2.6 times the measured."}, "notes": ["BoltzTraP2 interpolated the bands from 720 irreducible k-points. The sums over the Fermi surface are at 300 K, without spin–orbit coupling. The plasma frequency is Drude's, unscreened. All electrons are taken to have one mean free path λ, which isn't calculated. Correlations that make electrons heavier are left out."], "structure": {"cell": {"a": 4.259, "c": 10.158}, "sites": [["La", "2g", 0, 0.5, 0.2497], ["Ir", "1a", 0, 0, 0], ["Cu", "1b", 0.5, 0.5, 0], ["Cu", "2g", 0, 0.5, 0.6287], ["Ga", "1c", 0.5, 0.5, 0.5], ["Ga", "1d", 0, 0, 0.5], ["Ga", "2g", 0, 0.5, 0.8732]], "relaxed_in": "r²SCAN", "starting_structure": "a calculated one from the Alexandria database"}, "values": {"plasma_frequency_eV": 3.94, "rms_fermi_velocity_1e5_m_per_s": 4.37, "resistivity_times_mean_free_path_1e-16_ohm_m2": 14.9, "lowest_plasma_frequency_eV": 2.59, "highest_plasma_frequency_eV": 4.46, "resistivity_times_mean_free_path_along_best_axis_1e-16_ohm_m2": 11.8, "resistivity_times_mean_free_path_along_worst_axis_1e-16_ohm_m2": 31.2}, "ground_state": {"method": "r²SCAN", "program": "dft", "energy_above_hull_meV_per_atom": 35, "magnetic_order": "none"}, "notes_on_the_results": {"notes": ["The plasma frequency is 4.46 eV in the ab plane and 2.59 along c, with a root mean square of 3.94. On their own k-mesh, these sums have 0.57 states per eV and atom at the Fermi level.", "The resistivity times λ is 11.8 × 10⁻¹⁶ Ω m² in the ab plane and 31.2 along c, with a harmonic mean of 14.9."]}, "run_times": {"this_property": ["r²SCAN single point with band energies (10 atoms, 256 k-points, bands at 50 k-points): 27 s on 4 vCPUs (AMD EPYC).", "r²SCAN single point with band energies, 6 runs (10 atoms, 256 k-points): from 16 s (bands at 126 k-points) to 36 s (bands at 720 k-points) on 16 vCPUs (AMD EPYC), summing to 2.6 min.", "BoltzTraP2, band interpolation and Boltzmann transport, 4 runs (10 atoms, 8 bands): from 4 s (50 irreducible k-points) to 7 s (720 irreducible k-points) on 4 vCPUs (Intel Xeon), summing to 19 s.", "Together these used 45 vCPU-minutes."]}}